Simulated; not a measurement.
{"formula": "Na3Mn2NpS6", "space_group": "C2/m", "property": "relaxed structure and formation energy", "method": {"name": "r²SCAN", "program": "dft", "known_error": "On compounds of Pa to Cm in our tests, with or without rVV10, it missed over 50 measured formation enthalpies by 0.07 to 0.08 eV per atom and 147 volumes by 2.2% on average."}, "notes": ["A learned potential took the relaxation's first steps, and DFT finished it. No distortion of lower symmetry was looked for, except any that an order of spins or orbitals brings, so the crystal may be unstable against one.", "The values with spin–orbit coupling rest on a further run, with no atom moved and the spins started along c. All the others leave it out. With Pa to Cm we haven't tested the coupling's effect on the formation energy against measurement, and it can differ much between functionals and between programs.", "The hull is built from a list of measured and predicted phases of these elements, in the same method. Most of those were relaxed by a learned potential and then loosely by DFT, which in a few left the potential's cell as it was.", "In our tests the cohesive energies of 22 transition metals missed by 0.4 eV per atom on average, and a compound carries its elements' errors in proportion.", "In our tests the cohesive energies of Th to Cm missed by up to 1 eV per atom.", "The states at the Fermi level are averaged over about 0.1 eV.", "A label such as Na1 counts that element's sites, in the structure's order.", "Our list of phases has no other structure of this formula, so none was compared.", "A partly filled 5f shell has several states in r²SCAN, and a calculation can end in one that is up to 0.1 eV per atom above the lowest, with another gap and another ranking of the magnetic orders.", "The moments on neptunium are the spins alone, without the orbital moment, which opposes the spin and is usually as large or larger. The real moments on neptunium, and their order, may be quite different, or they may vanish.", "Neptunium has no stable isotope, so this crystal is radioactive.", "Without a U, r²SCAN can turn an insulating sulfide or selenide with moments into a metal, as r²SCAN did GaV₄S₈ in our tests, though most such metals had no gap in HSE06 either.", "r²SCAN can give a metal moments that are too large, or that the real one lacks, and can choose the wrong order."], "caution": "Some of these results are doubtful; see the notes after them.", "structure": {"cell": {"a": 6.469, "b": 11.421, "c": 6.955, "beta": 107.77}, "sites": [["Na", "2a", 0, 0, 0], ["Na", "4g", 0, 0.3336, 0], ["Mn", "4h", 0, 0.165, 0.5], ["Np", "2d", 0, 0.5, 0.5], ["S", "4i", 0.2298, 0, 0.7221], ["S", "8j", 0.2525, 0.3276, 0.7144]], "relaxed_in": "r²SCAN", "before_relaxation": {"source": "a calculated one from the Alexandria database", "space_group": "C2/m", "cell": {"a": 6.522, "b": 11.289, "c": 6.991, "beta": 108.13}, "sites": [["Na", "2a", 0, 0, 0], ["Na", "4g", 0, 0.3348, 0], ["Mn", "4h", 0, 0.1672, 0.5], ["Np", "2d", 0, 0.5, 0.5], ["S", "4i", 0.2271, 0, 0.7141], ["S", "8j", 0.2435, 0.3278, 0.7148]]}}, "values": {"formation_energy_eV_per_atom": -1.414, "energy_above_hull_meV_per_atom": 28, "cohesive_energy_eV_per_atom": 4.06, "band_gap_eV": 0.0, "states_at_fermi_level_per_eV_per_atom": 0.36, "unenhanced_sommerfeld_coefficient_mJ_per_K2_per_mol_of_atoms": 0.85, "density_g_per_cm3": 4.13, "volume_Å3_per_atom": 20.39, "magnetic_order": "ferromagnetic", "kind_of_order_is_decided_in_this_method": false, "net_moment_μB_per_formula_unit": 12.0, "formation_energy_with_spin_orbit_eV_per_atom": -1.412, "band_gap_with_spin_orbit_eV": 0.0, "states_at_fermi_level_with_spin_orbit_per_eV_per_atom": 0.39, "dimensions_of_bonding": 3, "is_polar": false, "nearest_neighbours_Å": {"Mn–S": 2.5, "Np–S": 2.66, "Na–S": 2.78}, "neighbours": {"Na1": "6 S (2 at 2.78 and 4 at 2.91 Å) [NaS₆ octahedron, angles 80 to 100°]", "Na2": "6 S (2 at 2.82, 2 at 2.89 and 2 at 2.93 Å) [NaS₆ octahedron, angles 80 to 99°]", "Mn": "6 S (2 at 2.50, 2 at 2.60 and 2 at 2.62 Å) [MnS₆ octahedron, angles 85 to 92°]", "Np": "6 S (2 at 2.66 and 4 at 2.70 Å) [NpS₆ octahedron, angles 86 to 94°]", "S1": "2 Mn at 2.60 Å, 1 Np at 2.66 Å and 3 Na (1 at 2.78 and 2 at 2.89 Å)", "S2": "2 Mn at 2.50 and 2.62 Å, 1 Np at 2.70 Å and 3 Na (1 at 2.82, 1 at 2.91 and 1 at 2.93 Å)"}, "shortest_distances_of_other_pairs_Å": {"Mn–Np": 3.74, "Na–Na": 3.75, "Mn–Mn": 3.77, "Na–Mn": 3.96, "Na–Np": 3.96}, "lowest_mixture_of_other_formulas": [{"formula": "Na2NpS3", "space_group": "C2/m", "share_of_atoms": 0.5, "formation_energy_eV_per_atom": -1.746, "structure_is_by_analogy": true}, {"formula": "NaMnS2", "space_group": "Pmn2_1", "share_of_atoms": 0.333, "formation_energy_eV_per_atom": -1.146, "structure_is_by_analogy": true}, {"formula": "MnS", "space_group": "F-43m", "share_of_atoms": 0.167, "formation_energy_eV_per_atom": -1.12, "structure_is_from": "the Materials Project"}], "energy_above_that_mixture_meV_per_atom": 28}, "notes_on_the_results": {"notes": ["Through its 6 S, each Na shares edges with 6 Na, 4 Mn and 2 Np, and corners with 4 Mn and 2 Np. Through its 6 S, Mn shares edges with 6 Na, 3 Mn and 3 Np, and corners with 6 Na. Through its 6 S, Np shares edges with 6 Na and 6 Mn, and corners with 6 Na.", "The formation energy is relative to bcc Na, antiferromagnetic δ-Mn (lower in r²SCAN than its usual form), α-Np and orthorhombic S₈.", "The MnS in the mixture lies 45 meV per atom below its usual form, which is in space group Fm-3m (COD 9008675).", "The magnetic order is undecided, since the runs disagree on how the lowest states rank.", "The magnetic order is in doubt, since the runs that ranked the orders may have filled the orbitals differently.", "Its Fermi level lies about 0.3 eV below a gap of about 0.8 eV, with 1 hole between them for every 12 atoms. r²SCAN puts the filled 5f levels of neptunium too high and the empty ones too low, which can close a gap, and then makes its magnetic order unreliable."]}, "run_times": {"relaxation_and_ground_state": ["The learned potential PET-OMat, first guess at the structure, which DFT may not use (12 atoms): 7 s on 4 vCPUs (Intel Xeon).", "r²SCAN single point (12 atoms, 36 k-points, spin-polarised): 47 s on 4 vCPUs (Intel Xeon).", "r²SCAN single point, 20 runs (spin-polarised): from 27 s (12 atoms, 192 k-points, light settings) to 11 min (24 atoms, 96 k-points, light settings) on 16 vCPUs, summing to 93 min.", "r²SCAN single point (24 atoms, 245 k-points, spin-polarised): 6.6 min on 32 vCPUs (AMD EPYC).", "r²SCAN relaxation, 3 runs (spin-polarised): from 5.8 min (12 atoms, 448 k-points, 5 steps) to 8.2 min (24 atoms, 105 k-points, 6 steps) on 16 vCPUs (Intel Xeon), summing to 21 min.", "r²SCAN relaxation (24 atoms, 105 k-points, spin-polarised, 4 steps): 12 min on 32 vCPUs (Intel Xeon).", "r²SCAN single point with band energies, 2 runs (12 atoms, 448 k-points, spin-polarised): 2.7 min (bands at 40 k-points) and 3.4 min (bands at 272 k-points) on 16 vCPUs (Intel Xeon).", "r²SCAN single point with density of states (12 atoms, 90 k-points, 720-point k-mesh for the density of states, spin-polarised): 39 s on 16 vCPUs (AMD EPYC).", "r²SCAN+SOC single point with density of states (12 atoms, 90 k-points, 720-point k-mesh for the density of states): 6.8 min on 16 vCPUs (Intel Xeon).", "Together these used 44 vCPU-hours."]}}